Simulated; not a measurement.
{"formula": "C12H11NO3", "space_group": "P-1", "property": "electric field gradients and quadrupole couplings", "method": {"name": "r²SCAN+rVV10", "program": "dft", "known_error": "In our tests on 74 crystals, 83 quadrupole couplings of various elements lay typically 10% from the measured ones, and within 25% four times in five, though small ones can be far off."}, "notes": ["The gradients are for atoms at rest. Vzz is the tensor's principal value of largest size. A coupling is the size of eQVzz/h, for the isotope's tabulated quadrupole moment Q (Stone, IAEA, INDC(NDS)-0833, 2021). A site's number counts its element's sites in the structure's order.", "Our tests had no ²H, and no ¹⁴N in a molecule. Where water or a CH₃, NH₃ or NH₄ group turns, a measured coupling is an average, and can be far smaller.", "The remaining notes are on the crystal's structure and ground state.", "In a crystal of molecules, the gap in r²SCAN+rVV10 was typically 35 to 45% narrower than by G₀W₀ in our tests."], "caution": "Some of these results are doubtful; see the notes after them.", "structure": {"cell": {"a": 3.877, "b": 10.827, "c": 11.909, "alpha": 105.19, "beta": 87.94, "gamma": 95.24}, "sites": [["C", "2i", -0.0087, 0.2677, 0.4867], ["C", "2i", 0.0587, 0.9437, 0.6474], ["C", "2i", 0.1292, 0.862, 0.5395], ["C", "2i", 0.134, 0.1081, 0.273], ["C", "2i", 0.1886, 0.3451, 0.0471], ["C", "2i", 0.1865, 0.3191, 0.4066], ["C", "2i", 0.2562, 0.2374, 0.299], ["C", "2i", 0.2541, 0.0443, 0.155], ["C", "2i", 0.3616, 0.3667, 0.1461], ["C", "2i", 0.4671, 0.2613, 0.1962], ["C", "2i", 0.4905, 0.4973, 0.2132], ["C", "2i", 0.5418, 0.7182, 0.2277], ["H", "2i", 0.0623, 0.6694, 0.4287], ["H", "2i", 0.1058, 0.2486, -0.0027], ["H", "2i", 0.1494, 0.0447, 0.6694], ["H", "2i", 0.1302, 0.4243, 0.0134], ["H", "2i", 0.2804, 0.8994, 0.4754], ["H", "2i", 0.2815, 0.4196, 0.4286], ["H", "2i", 0.1777, 0.2764, 0.7847], ["H", "2i", 0.2641, 0.7121, 0.7759], ["H", "2i", 0.4283, 0.7835, 0.1868], ["H", "2i", 0.4822, 0.7396, 0.3206], ["H", "2i", 0.436, 0.884, 0.9652], ["O", "2i", 0.2043, 0.9291, 0.1031], ["O", "2i", 0.3269, 0.483, 0.702], ["O", "2i", 0.3943, 0.5914, 0.1701], ["N", "2i", 0.4367, 0.1359, 0.114]], "relaxed_in": "r²SCAN+rVV10", "starting_structure": "a measured one from the Crystallography Open Database"}, "values": {"sites": {"C1": {"Vzz_1e21_V_per_m2": 3.36, "asymmetry": 0.04}, "C2": {"Vzz_1e21_V_per_m2": 2.93, "asymmetry": 0.15}, "C3": {"Vzz_1e21_V_per_m2": 2.79, "asymmetry": 0.14}, "C4": {"Vzz_1e21_V_per_m2": 2.24, "asymmetry": 0.46}, "C5": {"Vzz_1e21_V_per_m2": 4.01, "asymmetry": 0.13}, "C6": {"Vzz_1e21_V_per_m2": 2.92, "asymmetry": 0.13}, "C7": {"Vzz_1e21_V_per_m2": 2.72, "asymmetry": 0.63}, "C8": {"Vzz_1e21_V_per_m2": 3.4, "asymmetry": 0.48}, "C9": {"Vzz_1e21_V_per_m2": -2.07, "asymmetry": 0.97}, "C10": {"Vzz_1e21_V_per_m2": 2.48, "asymmetry": 0.54}, "C11": {"Vzz_1e21_V_per_m2": -3.36, "asymmetry": 0.92}, "C12": {"Vzz_1e21_V_per_m2": 5.01, "asymmetry": 0.12}, "H1": {"Vzz_1e21_V_per_m2": 2.86, "asymmetry": 0.07, "isotope": "2H", "quadrupole_coupling_size_MHz": 0.197, "highest_NQR_line_MHz": 0.151}, "H2": {"Vzz_1e21_V_per_m2": 2.73, "asymmetry": 0.02, "isotope": "2H", "quadrupole_coupling_size_MHz": 0.189, "highest_NQR_line_MHz": 0.142}, "H3": {"Vzz_1e21_V_per_m2": 2.92, "asymmetry": 0.05, "isotope": "2H", "quadrupole_coupling_size_MHz": 0.202, "highest_NQR_line_MHz": 0.154}, "H4": {"Vzz_1e21_V_per_m2": 2.96, "asymmetry": 0.02, "isotope": "2H", "quadrupole_coupling_size_MHz": 0.204, "highest_NQR_line_MHz": 0.154}, "H5": {"Vzz_1e21_V_per_m2": 2.9, "asymmetry": 0.07, "isotope": "2H", "quadrupole_coupling_size_MHz": 0.2, "highest_NQR_line_MHz": 0.154}, "H6": {"Vzz_1e21_V_per_m2": 2.87, "asymmetry": 0.05, "isotope": "2H", "quadrupole_coupling_size_MHz": 0.199, "highest_NQR_line_MHz": 0.151}, "H7": {"Vzz_1e21_V_per_m2": 2.75, "asymmetry": 0.1, "isotope": "2H", "quadrupole_coupling_size_MHz": 0.19, "highest_NQR_line_MHz": 0.147}, "H8": {"Vzz_1e21_V_per_m2": 2.62, "asymmetry": 0.04, "isotope": "2H", "quadrupole_coupling_size_MHz": 0.181, "highest_NQR_line_MHz": 0.137}, "H9": {"Vzz_1e21_V_per_m2": 2.63, "asymmetry": 0.09, "isotope": "2H", "quadrupole_coupling_size_MHz": 0.182, "highest_NQR_line_MHz": 0.141}, "H10": {"Vzz_1e21_V_per_m2": 2.75, "asymmetry": 0.1, "isotope": "2H", "quadrupole_coupling_size_MHz": 0.19, "highest_NQR_line_MHz": 0.148}, "H11": {"Vzz_1e21_V_per_m2": 2.75, "asymmetry": 0.21, "isotope": "2H", "quadrupole_coupling_size_MHz": 0.19, "highest_NQR_line_MHz": 0.152}, "O1": {"Vzz_1e21_V_per_m2": -12.8, "asymmetry": 0.58, "isotope": "17O", "quadrupole_coupling_size_MHz": 7.95, "highest_NQR_line_MHz": 2.26}, "O2": {"Vzz_1e21_V_per_m2": -15.3, "asymmetry": 0.04, "isotope": "17O", "quadrupole_coupling_size_MHz": 9.45, "highest_NQR_line_MHz": 2.83}, "O3": {"Vzz_1e21_V_per_m2": 15.8, "asymmetry": 0.42, "isotope": "17O", "quadrupole_coupling_size_MHz": 9.8, "highest_NQR_line_MHz": 2.85}, "N": {"Vzz_1e21_V_per_m2": -7.25, "asymmetry": 0.39, "Vzz_axis": "at 89° to the line to its nearest atom, an H", "isotope": "14N", "quadrupole_coupling_size_MHz": 3.58, "highest_NQR_line_MHz": 3.04}}}, "ground_state": {"method": "r²SCAN+rVV10", "program": "dft", "energy_above_hull_meV_per_atom": 204, "magnetic_order": "none"}, "notes_on_the_results": {"notes": ["By Löwdin's projections, N's p orbital along the axis of Vzz holds 1.60 electrons, and the two across it 1.24 each on average. These counts move charge from anions to cations, so they compare only between sites with like neighbours, and to about 0.03 electron. In our tests such counts followed large changes of a gradient, but not always those of about 10%.", "Where the asymmetry is near 1, Vzz's sign and axis say little.", "The remaining notes are on the crystal's structure and ground state.", "Its volume ends 9% smaller and its cell's a ends 7% shorter than in the measured structure from which it began. The calculation leaves out thermal and zero-point expansion."]}, "run_times": {"this_property": ["r²SCAN+rVV10 single point with electric field gradients (54 atoms, 90 k-points): 20 s on 16 vCPUs (AMD EPYC).", "r²SCAN+rVV10 single point (54 atoms, 90 k-points): 41 s on 16 vCPUs (Intel Xeon).", "Together these used 16 vCPU-minutes."]}}